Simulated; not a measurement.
{"formula": "Cs2Hg2SnBr4", "space_group": "I4/mmm", "property": "relaxed structure and formation energy", "method": {"name": "r²SCAN+rVV10", "program": "our DFT code"}, "notes": ["A learned potential took the relaxation's first steps, and DFT finished it. No distortion of lower symmetry was looked for, except any that an order of spins or orbitals brings, so the crystal may be unstable against one.", "The values with spin–orbit coupling rest on a further run, with no atom moved. All the others leave it out. In our tests on six compounds, our DFT code and VASP differed by 0.01 eV per atom on average in the coupling's effect on the formation energy.", "The hull is built from a list of measured and predicted phases of these elements, in the same method. Most of those were relaxed by a learned potential and then loosely by DFT, which in a few left the potential's cell as it was.", "Our list of phases has no other structure of this formula, so none was compared."], "caution": "Some of these results are doubtful; see the notes after them.", "structure": {"cell": {"a": 8.544, "c": 8.591}, "sites": [["Cs", "4d", 0, 0.5, 0.25], ["Hg", "4e", 0, 0, 0.336], ["Sn", "2a", 0, 0, 0], ["Br", "8h", 0.2405, 0.2405, 0]], "relaxed_in": "r²SCAN+rVV10", "before_relaxation": {"source": "a calculated one from the Alexandria database", "space_group": "I4/mmm", "cell": {"a": 8.731, "c": 9.082}, "sites": [["Cs", "4d", 0, 0.5, 0.25], ["Hg", "4e", 0, 0, 0.3337], ["Sn", "2a", 0, 0, 0], ["Br", "8h", 0.2383, 0.2383, 0]]}}, "values": {"formation_energy_eV_per_atom": -1.185, "energy_above_hull_meV_per_atom": 27, "cohesive_energy_eV_per_atom": 2.57, "band_gap_eV": 0.0, "states_at_fermi_level_per_eV_per_atom": 0.03, "unenhanced_sommerfeld_coefficient_mJ_per_K2_per_mol_of_atoms": 0.07, "density_g_per_cm3": 5.85, "volume_Å3_per_atom": 34.84, "magnetic_order": "none", "formation_energy_with_spin_orbit_eV_per_atom": -1.172, "band_gap_with_spin_orbit_eV": 0.0, "states_at_fermi_level_with_spin_orbit_per_eV_per_atom": 0.05, "dimensions_of_bonding": 3, "is_polar": false, "nearest_neighbours_Å": {"Hg–Hg": 2.82, "Hg–Sn": 2.89, "Sn–Br": 2.91, "Cs–Br": 3.71}, "neighbours": {"Cs": "8 Br at 3.71 Å [CsBr₈ cube]", "Hg": "1 Hg at 2.82 Å and 1 Sn at 2.89 Å (Hg–Hg–Sn 180°)", "Sn": "2 Hg at 2.89 Å and 4 Br at 2.91 Å", "Br": "1 Sn at 2.91 Å and 4 Cs at 3.71 Å"}, "lowest_mixture_of_other_formulas": [{"formula": "Cs4SnBr6", "space_group": "R-3c", "share_of_atoms": 0.524, "formation_energy_eV_per_atom": -1.741, "structure_is_by_analogy": true}, {"formula": "CsSn2Br5", "space_group": "I4/mcm", "share_of_atoms": 0.254, "formation_energy_eV_per_atom": -1.18, "structure_is_from": "the Materials Project"}, {"formula": "Hg", "share_of_atoms": 0.222}], "energy_above_that_mixture_meV_per_atom": 27}, "notes_on_the_results": {"notes": ["The states at the Fermi level are averaged over about 0.1 eV. Its bands overlap so little that this average may be what gives it most of them, so they and the Sommerfeld coefficient are only rough.", "The formation energy is relative to bcc Cs, solid Hg, grey Sn and solid Br₂.", "No moments survive from a start with parallel spins.", "It has no gap, as the valence and conduction bands overlap, by at least 0.10 eV.", "With spin–orbit coupling it has no gap, as the valence and conduction bands overlap by at least 0.22 eV. Without it there is none, as they overlap by at least 0.10 eV. The two overlaps come from different k-points, so a change in them needn't all be the coupling's.", "Its bands, in r²SCAN+rVV10, touch or overlap only slightly, and that functional can close a real gap."], "on_the_method": {"known_error": "On compounds with a large volume per atom in our tests, it missed measured formation enthalpies by 0.06 eV per atom and volumes by 1.7% on average. Its competing phases and elements may have used any of our builds. Put on one zero, their energies agreed within 0.13 meV per atom in nine of ten, but about one magnetic run in fifty ended in another state."}}, "run_times": {"relaxation_and_ground_state": ["The learned potential PET-MAD, first guess at the structure, which DFT may not use (9 atoms): 11 s on 4 vCPUs (AMD EPYC).", "Our DFT code, r²SCAN+rVV10 single point, 2 runs (9 atoms): 8 s (3×3×3 k-mesh, spin-polarised) and 17 s (5×5×5 k-mesh) on 4 vCPUs (Intel Xeon).", "Our DFT code, r²SCAN+rVV10 relaxation (9 atoms, 3×3×3 k-mesh, 6 steps): 12 s on 4 vCPUs (Intel Xeon).", "Our DFT code, r²SCAN+rVV10 relaxation (9 atoms, 5×5×5 k-mesh, 6 steps): 13 s on 16 vCPUs (Intel Xeon).", "Our DFT code, r²SCAN+rVV10 single point with band energies, 2 runs (9 atoms, 72 k-points): 7 s (bands at 61 k-points) and 23 s (bands at 250 k-points) on 16 vCPUs (Intel Xeon).", "Our DFT code, r²SCAN+rVV10 single point with band energies, 2 runs (9 atoms, 72 k-points): 11 s (bands at 11 k-points) and 12 s (bands at 6 k-points) on 4 vCPUs (Intel Xeon).", "Our DFT code, r²SCAN+rVV10 single point with density of states (9 atoms, 4×4×4 k-mesh, 8×8×8 k-mesh for the density of states): 11 s on 16 vCPUs (Intel Xeon).", "Our DFT code, r²SCAN+rVV10+SOC single point with density of states (9 atoms, 4×4×4 k-mesh, 8×8×8 k-mesh for the density of states): 25 s on 16 vCPUs (Intel Xeon).", "Our DFT code, r²SCAN+rVV10+SOC single point with band energies (9 atoms, 4×4×4 k-mesh, bands at 11 k-points): 36 s on 16 vCPUs (Intel Xeon).", "Together these used 35 vCPU-minutes."]}}